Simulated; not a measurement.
{"formula": "La2Pd4AuSb3", "space_group": "P-4m2", "property": "electric field gradients and quadrupole couplings", "method": {"name": "r²SCAN", "program": "our DFT code", "known_error": "These runs use's own PAW data, which differ from the ground state's."}, "notes": ["The gradients are for atoms at rest. Vzz is the tensor's principal value of largest size. A coupling is the size of eQVzz/h, for the isotope's tabulated quadrupole moment Q (Stone, IAEA, INDC(NDS)-0833, 2021). A site's number counts its element's sites in the structure's order.", "Spin–orbit coupling is left out, which can move the gradients at and beside Au and Sb. In our tests it moved some heavy elements' by next to nothing, and Bi's in Bi₂Se₃ by over half."], "caution": "Some of these results are doubtful; see the notes after them.", "structure": {"cell": {"a": 4.589, "c": 10.614}, "sites": [["La", "2g", 0, 0.5, 0.2473], ["Pd", "1a", 0, 0, 0], ["Pd", "1b", 0.5, 0.5, 0], ["Pd", "2g", 0, 0.5, 0.6277], ["Au", "1c", 0.5, 0.5, 0.5], ["Sb", "1d", 0, 0, 0.5], ["Sb", "2g", 0, 0.5, 0.8695]], "relaxed_in": "r²SCAN", "starting_structure": "a calculated one from the Alexandria database"}, "values": {"sites": {"La": {"Vzz_1e21_V_per_m2": -0.36, "asymmetry": 0.98, "isotope": "139La", "quadrupole_coupling_size_MHz": 1.81, "highest_NQR_line_MHz": 0.348}, "Pd1": {"Vzz_1e21_V_per_m2": 0.72, "asymmetry": 0.0, "isotope": "105Pd", "quadrupole_coupling_size_MHz": 11.4, "highest_NQR_line_MHz": 3.43}, "Pd2": {"Vzz_1e21_V_per_m2": 0.17, "asymmetry": 0.0, "isotope": "105Pd", "quadrupole_coupling_size_MHz": 2.79, "highest_NQR_line_MHz": 0.836}, "Pd3": {"Vzz_1e21_V_per_m2": -3.46, "asymmetry": 0.44, "isotope": "105Pd", "quadrupole_coupling_size_MHz": 55.2, "highest_NQR_line_MHz": 16.0}, "Au": {"Vzz_1e21_V_per_m2": 16.0, "asymmetry": 0.0, "Vzz_axis": "along c", "isotope": "197Au", "quadrupole_coupling_size_MHz": 211, "highest_NQR_line_MHz": 106}, "Sb1": {"Vzz_1e21_V_per_m2": -10.6, "asymmetry": 0.0, "isotope": "121Sb", "quadrupole_coupling_size_MHz": 140, "highest_NQR_line_MHz": 41.9}, "Sb2": {"Vzz_1e21_V_per_m2": -3.53, "asymmetry": 0.37, "isotope": "121Sb", "quadrupole_coupling_size_MHz": 46.4, "highest_NQR_line_MHz": 13.6}}}, "ground_state": {"method": "r²SCAN", "program": "our DFT code", "energy_above_hull_meV_per_atom": 9, "magnetic_order": "none"}, "notes_on_the_results": {"notes": ["By Löwdin's projections in our DFT code, Au's d orbitals hold 9.73 electrons, and dxy + dx²−y² − (dxz + dyz)/2 − dz² is 0.00, with z along the axis of Vzz. These counts move charge from anions to cations, so they compare only between sites with like neighbours, and to about 0.03 electron. A positive imbalance makes Vzz more positive, but uneven p orbitals, which aren't counted, often outweigh it.", "The gradient at Pd1, Pd2 and Pd3 is what is left of large parts that cancel. In our repeats of gradients over 0.3 × 10²¹ V/m² that passed our other checks, our DFT code's and VASP's sizes differed by over a quarter at 3 of 36 sites of Pd.", "The gradient at Au is less sure than the known error says. Those of linear gold(I) were 11 to 38% too small, and those of square-planar gold(III) up to 1.9 mm/s off, most of all where the measured one is near zero.", "At La, Pd1, Pd2, Pd3, Sb1 and Sb2, a coarser mesh of k-points may change the gradient by up to a quarter, or by 0.04 × 10²¹ V/m² where it is small.", "Where the asymmetry is near 1, Vzz's sign and axis say little."]}, "run_times": {"this_property": ["Our DFT code, r²SCAN single point with electric field gradients (10 atoms, 1,800 k-points): 4.4 min on 4 vCPUs (Intel Xeon).", "Our DFT code, r²SCAN single point with electric field gradients on a coarser k-mesh as a check (10 atoms, 784 k-points): 81 s on 4 vCPUs (Intel Xeon).", "Our DFT code, r²SCAN single point (10 atoms, 384 k-points): 38 s on 4 vCPUs (AMD EPYC).", "Together these used 25 vCPU-minutes."]}}